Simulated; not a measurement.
{"formula": "Ba2GeAs2", "space_group": "P2_1/c", "property": "lattice thermal conductivity", "of": {"temperature_K": 300}, "method": {"name": "the phonons' Boltzmann equation with three-phonon, four-phonon and isotope scattering, and wave-like tunnelling between branches, on forces from r²SCAN+rVV10", "program": "The DFT code, phono3py 4.13 and FourPhonon 1.3, with our own scripts for the force constants", "known_error": "In our test of r²SCAN near 300 K on 44 crystals that are bonded in three dimensions, it lay typically 13% above single crystals' measured values and 50% above polycrystals', and one in ten was off by a factor of 2."}, "notes": ["The crystal is taken as perfectly ordered, and any mixing of its elements on one kind of site, as in a solid solution, would usually lower the conductivity, and greatly if their masses differ widely.", "The conductivity is a mean over directions, for the perfect lattice as it is at 0 K, whether or not that survives to this temperature.", "The force constants were fitted to the forces in 70 randomly displaced supercells, with Born charges found by perturbation theory with r²SCAN.", "The strongest bonds set the cubic forces' share, which says little of a loosely held atom.", "The carriers' medians are weighted by the heat that each mode carries, and that of the free path needn't be the product of the other two. These medians follow whichever modes still carry the heat, so more scattering can raise them.", "Branches are counted from the lowest at each wavevector.", "The phonons' mesh has 343 wavevectors, and a listed mode's share of the heat is that of all its equivalent wavevectors together. The modes nearest Γ also stand for the longer waves that the mesh misses, so their shares, and those of the lowest frequencies, depend on the mesh.", "Tunnelling between branches is in the conductivity, and is left out of the shares of the heat and of the medians.", "An element's sites are numbered in the order in which the structure lists them.", "Wavevectors q are in the reciprocal axes of the conventional cell."], "caution": "The crystal's structure or ground state is in some doubt; see the notes after the results.", "values": {"conductivity_W_per_m_K": 1.8, "conductivity_by_axis_W_per_m_K": {"a": 1.7, "b": 1.8, "c": 1.8}, "principal_conductivities_W_per_m_K": [1.6, 1.8, 1.9], "isotopically_pure_conductivity_W_per_m_K": 1.8, "conductivity_in_100_nm_grains_W_per_m_K": 1.3, "conductivity_by_axis_within_one_100_nm_grain_W_per_m_K": {"a": 1.2, "b": 1.3, "c": 1.3}, "frequency_below_which_heat_is_carried_in_100_nm_grains_cm-1": {"50%": 40, "90%": 86}, "percent_of_heat_by_the_lowest_three_branches_in_100_nm_grains": 64, "lattice_thermal_diffusivity_mm2_per_s": 1.4, "isochoric_heat_capacity_MJ_per_m3_K": 1.28, "heat_carriers": {"median_free_path_nm": 30, "median_speed_km_per_s": 2.0, "median_lifetime_ps": 13, "percent_of_heat_capacity_that_carries_half_the_heat": 0.99}, "frequency_below_which_heat_is_carried_cm-1": {"50%": 33, "90%": 80}, "percent_of_heat_by_frequency_cm-1": {"0 to 10": 2, "10 to 20": 19, "20 to 30": 21, "30 to 40": 19, "40 to 50": 16, "50 to 60": 6, "60 to 70": 4, "70 to 80": 3, "80 to 90": 4, "90 to 100": 2, "over 100": 3}, "percent_of_heat_by_branch": {"1": 27, "2": 22, "3": 24, "4": 4, "5": 3, "6": 1, "7 to 60": 19}, "modes_that_carry_the_most_heat": [{"branch": 3, "at": "q = (1/7, 0, 0)", "equivalent_wavevectors": 2, "frequency_cm-1": 21, "speed_km_per_s": 3.7, "lifetime_ps": 61, "percent_of_heat": 3.6}, {"branch": 3, "at": "q = (0, 1/7, 0)", "equivalent_wavevectors": 2, "frequency_cm-1": 17, "speed_km_per_s": 3.5, "lifetime_ps": 60, "percent_of_heat": 2.6}, {"branch": 3, "at": "q = (0, 1/7, 1/7)", "equivalent_wavevectors": 4, "frequency_cm-1": 30, "speed_km_per_s": 3.7, "lifetime_ps": 21, "percent_of_heat": 2.2}, {"branch": 1, "at": "q = (1/7, 1/7, 0)", "equivalent_wavevectors": 4, "frequency_cm-1": 14, "speed_km_per_s": 2.2, "lifetime_ps": 65, "percent_of_heat": 2.2}, {"branch": 2, "at": "q = (0, 0, 1/7)", "equivalent_wavevectors": 2, "frequency_cm-1": 12, "speed_km_per_s": 2.0, "lifetime_ps": 95, "percent_of_heat": 1.8}, {"branch": 2, "at": "q = (1/7, 1/7, 0)", "equivalent_wavevectors": 4, "frequency_cm-1": 18, "speed_km_per_s": 2.5, "lifetime_ps": 39, "percent_of_heat": 1.7}, {"branch": 1, "at": "q = (0, 1/7, 0)", "equivalent_wavevectors": 2, "frequency_cm-1": 9, "speed_km_per_s": 1.8, "lifetime_ps": 140, "percent_of_heat": 1.6}, {"branch": 1, "at": "q = (1/7, 1/7, −1/7)", "equivalent_wavevectors": 4, "frequency_cm-1": 15, "speed_km_per_s": 1.9, "lifetime_ps": 60, "percent_of_heat": 1.6}], "heat_capacity_weighted_anharmonic_linewidth_percent_of_frequency": 1.3, "cubic_forces_at_classical_thermal_displacements_percent_of_harmonic": 20, "four_phonon_percent_of_heat_carrying_phonons_scattering": 5, "tunnelling_percent_of_conductivity": 7}, "structure": {"cell": {"a": 8.743, "b": 9.69, "c": 7.662, "beta": 106.04}, "sites": [["Ba", "4e", 0.0034, 0.1418, 0.2577], ["Ba", "4e", 0.4824, 0.6625, 0.1022], ["Ge", "4e", 0.3604, 0.0318, 0.9756], ["As", "4e", 0.2363, 0.6003, 0.6637], ["As", "4e", 0.2436, 0.099, 0.6671]], "relaxed_in": "r²SCAN+rVV10", "starting_structure": "a calculated one from the Materials Project"}, "ground_state": {"method": "r²SCAN+rVV10", "program": "dft", "energy_above_hull_meV_per_atom": 0, "magnetic_order": "none"}, "notes_on_the_results": {"notes": ["The direction of the lowest principal value lies 22° from a.", "The conductivity would be 6% higher without four-phonon scattering, and unchanged in the relaxation-time approximation.", "Our own correction for the longest sound waves, which phono3py's mesh samples poorly, gives 12% of the conductivity.", "The grains' walls are taken to scatter every phonon. The conductivity in grains includes 0.13 W/(m K) of tunnelling, which was calculated again with the walls' scattering added to the modes' widths. The values by axis within one grain include tunnelling.", "Tunnelling isn't calculated again for the mean values without four-phonon scattering and with one isotope of each element, but is held at 0.13 W/(m K).", "By the fitted force constants, the lowest optical mode at Γ is 52 cm⁻¹, with 49% of its kinetic energy on Ba (38% on Ba1 and 11% on Ba2), 34% on As (20% on As1 and 14% on As2) and 17% on Ge; and the lowest mode of the waves that double the cell, at q = (0, 1/2, 0), is 30 cm⁻¹, with 56% of its kinetic energy on Ba (31% on Ba1 and 25% on Ba2), 30% on As (15% on As1 and 15% on As2) and 14% on Ge. Under 40 cm⁻¹ the fit can be off by tens of cm⁻¹, and can hide a weak instability. A mode can be low because its atoms are heavy, so these shares needn't show which atom is held most loosely.", "A separate calculation of its harmonic spectrum, by frozen waves, found no imaginary mode at its own wavevectors.", "The remaining notes are on the crystal's structure and ground state.", "At its size, the gap in r²SCAN+rVV10 is typically 20 to 40% too narrow, by our tests, and can be under half the real one."]}, "run_times": {"this_property": ["Drawing of randomly displaced supercells: 2 s on 4 vCPUs (AMD EPYC).", "r²SCAN+rVV10 single point, 29 runs: from 34 s (60 atoms, 4 k-points) to 8.4 min (100 atoms, 4 k-points) on 4 vCPUs, summing to 58 min.", "r²SCAN+rVV10 single point, 8 runs: from 3 s (80 atoms, 3 k-points) to 4 s (100 atoms, 2×2×2 k-mesh) on one H100 GPU, summing to 29 s.", "r²SCAN+rVV10 single point, 37 runs: from 12 s (80 atoms, 3 k-points) to 70 s (100 atoms, 2×2×2 k-mesh) on 16 vCPUs, summing to 18 min.", "r²SCAN DFPT permittivity and Born charges with their ground state (20 atoms, 40 k-points, further k-points of its own for the field's response): 8 s on one H100 GPU.", "phono3py and FourPhonon, phonon Boltzmann transport with three-phonon scattering and randomly sampled four-phonon processes, after a fit of force constants to given forces (20 atoms, 343 three-phonon q-points): 6.4 min on 16 vCPUs (AMD EPYC).", "Together these used 10 vCPU-hours and 38 s of an H100."]}}